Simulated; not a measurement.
{"formula": "CoRh5", "space_group": "P4/mmm", "property": "electric field gradients and quadrupole couplings", "method": {"name": "r²SCAN", "program": "dft", "known_error": "In our tests on 74 crystals, none a known magnet or with a U, 83 quadrupole couplings lay typically 10% from the measured ones, but small ones can be far off, and in four salts with nearly degenerate d orbitals Fe's Mössbauer splittings were mostly 1.6 to 3 times too large."}, "notes": ["The gradients are for atoms at rest. Vzz is the tensor's principal value of largest size. A coupling is the size of eQVzz/h, for the isotope's tabulated quadrupole moment Q (Stone, IAEA, INDC(NDS)-0833, 2021). A site's number counts its element's sites in the structure's order.", "The gradients are those of the magnetic state, whose order, uneven filling of the orbitals or slight distortion can give a site a gradient or an asymmetry that the structure's symmetry forbids. Where it makes a site's atoms differ, the largest is given. An NQR line leaves out the hyperfine field of that order, which would split it.", "The remaining notes are on the crystal's structure and ground state.", "r²SCAN puts the magnetic metals Cr, Fe and Co too low in energy beside many of their compounds, so one that has been made can seem unstable, most of all where that element is among its competing phases.", "r²SCAN can give a metal moments that are too large, or that the real one lacks, and can choose the wrong order."], "caution": "Some of these results are doubtful; see the notes after them.", "values": {"sites": {"Co": {"Vzz_1e21_V_per_m2": 2.72, "asymmetry": 0.0, "Vzz_axis": "along c", "isotope": "59Co", "quadrupole_coupling_size_MHz": 27.6, "highest_NQR_line_MHz": 5.92}, "Rh1": {"Vzz_1e21_V_per_m2": -0.25, "asymmetry": 0.0}, "Rh2": {"Vzz_1e21_V_per_m2": -0.14, "asymmetry": 0.0}, "Rh3": {"Vzz_1e21_V_per_m2": 1.04, "asymmetry": 0.0}}}, "structure": {"cell": {"a": 2.683, "c": 11.129}, "sites": [["Co", "1a", 0, 0, 0], ["Rh", "1d", 0.5, 0.5, 0.5], ["Rh", "2g", 0, 0, 0.3299], ["Rh", "2h", 0.5, 0.5, 0.1567]], "relaxed_in": "r²SCAN", "starting_structure": "a calculated one from the Alexandria database"}, "ground_state": {"method": "r²SCAN", "program": "dft", "energy_above_hull_meV_per_atom": 28, "magnetic_order": "antiferromagnetic"}, "notes_on_the_results": {"notes": ["By Löwdin's projections, Co's d orbitals hold 7.58 electrons, and dxy + dx²−y² − (dxz + dyz)/2 − dz² is +0.14, with z along the axis of Vzz. These counts move charge from anions to cations, so they compare only between sites with like neighbours, and to about 0.03 electron. A positive imbalance makes Vzz more positive, but uneven p orbitals, which aren't counted, often outweigh it.", "At Rh1, Rh2 and Rh3, a coarser mesh of k-points may change the gradient by up to a quarter, or by 0.04 × 10²¹ V/m² where it is small."]}, "run_times": {"this_property": ["r²SCAN single point with electric field gradients, 2 runs (12 atoms, spin-polarised): 36 s (676 k-points) and 52 s (1,156 k-points) on 16 vCPUs (Intel Xeon).", "r²SCAN single point (12 atoms, 648 k-points, spin-polarised): 59 s on 16 vCPUs (Intel Xeon).", "Together these used 39 vCPU-minutes."]}}